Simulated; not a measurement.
{"formula": "Rb6Mn3Cl14", "space_group": "P3", "property": "magnetic ground state among collinear orders", "method": {"name": "r²SCAN+U+rVV10 (U = 1.7 eV on Mn)", "program": "dft", "known_error": "On oxides and halides with a U in our tests, it told rightly whether a magnet has a net moment or is an antiferromagnet in 158 of 184, missed measured ordered moments by 0.3 μB on average, and gave an order to 10 of 11 that really have none. Its competing phases and elements may have used any of our builds. Put on one zero, their energies agreed within 0.13 meV per atom in nine of ten, but about one magnetic run in fifty ended in another state."}, "notes": ["The moments are spins alone, and a site's is that within a sphere whose radius is about 0.4 of its atom's shortest bond.", "A label such as Mn1 counts that element's sites, in the structure's order.", "In our tests on five chlorides and bromides, the gap in r²SCAN with a U was up to 1.5 eV too narrow."], "caution": "Some of these results are doubtful; see the notes after them.", "structure": {"cell": {"a": 11.435, "c": 6.433}, "sites": [["Rb", "3d", 0.0449, 0.4683, 0], ["Rb", "3d", 0.2866, 0.2032, 0.4974], ["Mn", "1a", 0, 0, 0.0658], ["Mn", "1b", "1/3", "2/3", 0.5714], ["Mn", "1c", "2/3", "1/3", 0.7396], ["Cl", "1a", 0, 0, 0.7009], ["Cl", "1b", "1/3", "2/3", 0.2058], ["Cl", "3d", 0.0636, 0.218, 0.1948], ["Cl", "3d", 0.1862, 0.7395, 0.6989], ["Cl", "3d", 0.4782, 0.2665, 0.9452], ["Cl", "3d", 0.5428, 0.1453, 0.5354]], "relaxed_in": "r²SCAN+U+rVV10 (U = 1.7 eV on Mn)", "starting_structure": "a calculated one from the Alexandria database"}, "values": {"magnetic_order": "ferromagnetic", "kind_of_order_is_decided_in_this_method": false, "net_moment_μB_per_formula_unit": 13.0, "magnetisation_T": 0.21, "site_moments_μB": {"Mn1": 4.31, "Mn2": 4.31, "Mn3": 3.2, "Cl1": 0.03, "Cl2": 0.03, "Cl3": 0.03, "Cl4": 0.03, "Cl5": -0.06, "Cl6": -0.06}, "list_of_orders": [{"order": "parallel spins", "energy_meV_per_magnetic_atom": 0}, {"order": "spins opposed in all of the Mn1–Mn1 pairs at 6.43 Å and none of the Mn2–Mn3 pairs at 6.69 Å", "energy_meV_per_magnetic_atom": 0.2}, {"order": "spins opposed in none of the Mn1–Mn1 pairs at 6.43 Å and all of the Mn2–Mn3 pairs at 6.69 Å", "energy_meV_per_magnetic_atom": 0.2}]}, "ground_state": {"method": "r²SCAN+U+rVV10", "program": "dft", "energy_above_hull_meV_per_atom": 60}, "notes_on_the_results": {"notes": ["By their coarse meshes of k-points, the list's energies can be several meV off.", "The lowest orders that were compared lie within 1 meV per magnetic atom of each other, so in this method the crystal would order only below about 10 K, if at all, unless other pairs of spins couple more strongly.", "The magnetic order is undecided, since the lowest states are too close to rank with confidence. One of them has opposed spins and no net moment, and the values are for another.", "This is the lowest state found from 21 collinear starts. The list's distances and energies, per Mn, are from rougher runs with fewer k-points, on the structure relaxed from parallel spins. With the full k-points, and relaxed only where that promised a gain, the best other state lies 0.2 meV per Mn higher. The gap depends on the order: in r²SCAN+U+rVV10 and on the same k-points, another state, with opposed spins and no net moment, has a gap that is 0.08 eV wider. The list leaves out further states, from +0.3 up.", "The electrons with a U may settle in several states, and this is the lowest that a search found in this cell."]}}